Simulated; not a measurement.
{"formula": "ScTiIrCu", "space_group": "F-43m", "property": "optical response and colour of a metal", "method": {"name": "r²SCAN", "program": "dft", "known_error": "In our tests on 21 metals, its reflectance near 633 nm missed the measured one by 4 percentage points in the median, but by 19 to 28 in copper, TiN and AuAl₂, and in an earlier test by 38 in VN."}, "notes": ["The spectrum is that of independent particles, without local fields or spin–orbit coupling. The free electrons' damping isn't calculated, but taken as 0.1 eV. The transitions between bands are smeared by 0.1 eV, and their lifetimes, which would smooth peaks and dips, are left out.", "A reflectance is a flat surface's at normal incidence, and the colour is that of its mirror reflection in daylight. They and ε are means over polarisations. The film is free-standing and has that mean ε, and the sunlight is AM1.5G. The sphere is far smaller than the wavelength, and a value for a range is a mean over photon energy. The dip is the lowest clear local minimum from 390 to 750 nm, and its place is only rough.", "r²SCAN puts the filled d bands of Cu too high, so any transitions from them begin too low, in a true metal by some tenths of an eV.", "The lowest plasmon is taken as the first energy at which ε₁ rises through zero with an ε₂ under 2, or under 5 if that zero is sharp. The strongest peak of energy loss can lie far higher. Over 8 eV ε₁ often grazes zero, so the plasmon can be many eV wide, and another zero could have counted. Its energy hasn't been tested against measurement."], "structure": {"cell": {"a": 6.3}, "sites": [["Sc", "4a", 0, 0, 0], ["Ti", "4b", 0.5, 0.5, 0.5], ["Ir", "4c", 0.25, 0.25, 0.25], ["Cu", "4d", 0.75, 0.75, 0.75]], "relaxed_in": "r²SCAN", "starting_structure": "a calculated one from the Alexandria database"}, "values": {"unscreened_plasma_energy_of_free_electrons_eV": 3.61, "lowest_plasmon_eV": 14.5, "interband_onset_eV": null, "reflectance_percent": {"450 nm": 31, "550 nm": 44, "633 nm": 56, "650 nm": 56}, "permittivity_at_633_nm": {"ε1": -4.0, "ε2": 16}, "dip_in_reflectance": {"wavelength_nm": 460, "reflectance_percent": 31}, "interband_ε2": {"0.5 eV": 55, "0.75 eV": 44, "1 eV": 38, "1.25 eV": 35, "1.5 eV": 19, "2 eV": 15, "3 eV": 8.7, "5 eV": 13}, "plasmonic_quality_−ε1/ε2_at_633_nm": 0.25, "colour_CIELAB": {"L*": 73, "a*": 7, "b*": 16, "C*": 17}, "sunlight_absorbed_by_an_opaque_piece_percent": 45, "daylight_through_a_10_nm_film_percent": 39, "absorption_of_a_small_sphere_in_water_um2_per_um3": {"400 to 700 nm": 18, "700 to 1350 nm": 5.9}, "mean_interband_ε2_from_800_to_2500_nm": 37}, "ground_state": {"method": "r²SCAN", "program": "dft", "energy_above_hull_meV_per_atom": 67, "magnetic_order": "none"}, "notes_on_the_results": {"notes": ["The mean ε₁ first rises through zero at 2.31 eV, but with an ε₂ of 9.2 that is too damped to count as a plasmon. The lowest zero that is sharp, or has little loss, is the plasmon at 14.50 eV.", "Up to 8 eV, the mean ε₂ of the transitions between bands has local peaks of 19 at 4.1 eV and 7.4 at 7.6 eV. It is already over 1 at 0.3 eV, the lowest energy that is looked at, so no onset is given. A clear window, in which it stays under 1 just above the plasmon, is looked for only where the plasmon lies under 5 eV.", "Between 0.5 and 5 eV, a small sphere of it in water absorbs with its most prominent peak at 2.28 eV, where its cross-section for each volume is 24 μm² per μm³ and ε is −0.49 + 9.3i. By 5 eV that cross-section has risen further, to 42. The sphere's plasmon needs ε₁ near −3.5 and a small ε₂."]}, "run_times": {"this_property": ["r²SCAN single point with independent-particle optics (4 atoms, 1,024 k-points, 65 bands, k·p interpolation between the k-points): 20 s on 4 vCPUs (AMD EPYC)."]}}